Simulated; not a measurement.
{"formula": "Ba4PdP2", "space_group": "I-42d", "property": "relaxed structure and formation energy", "method": {"name": "r²SCAN+rVV10", "program": "dft", "known_error": "On compounds with a large volume per atom in our tests, it missed measured formation enthalpies by 0.06 eV per atom and volumes by 1.7% on average. Its competing phases and elements may have used one too. Put on one zero, their energies agreed within 0.13 meV per atom in nine of ten, but about one magnetic run in fifty ended in another state."}, "notes": ["A learned potential took the relaxation's first steps, and DFT finished it. No distortion of lower symmetry was looked for, except any that an order of spins or orbitals brings, so the crystal may be unstable against one.", "The hull is built from a list of measured and predicted phases of these elements, in the same method. Most of those were relaxed by a learned potential and then loosely by DFT, which in a few left the potential's cell as it was.", "In our tests the cohesive energies of 22 transition metals missed by 0.4 eV per atom on average, and a compound carries its elements' errors in proportion.", "The formation energy is relative to bcc Ba, fcc Pd (ferromagnetic in r²SCAN+rVV10, unlike the real metal; the moments lower that metal by about 10 meV per Pd atom) and black P (measured enthalpies usually start from red P or else from white P, which lies higher).", "Our list of phases has no other structure of this formula, so none was compared."], "caution": "Some of these results are doubtful; see the notes after them.", "values": {"formation_energy_eV_per_atom": -1.061, "energy_above_hull_meV_per_atom": 0, "cohesive_energy_eV_per_atom": 3.98, "band_gap_eV": 0.77, "gap_is_direct": true, "least_direct_gap_eV": 0.77, "density_g_per_cm3": 5.21, "volume_Å3_per_atom": 32.7, "magnetic_order": "none", "dimensions_of_bonding": 3, "is_polar": false, "nearest_neighbours_Å": {"Ba–P": 3.16, "Ba–Pd": 3.24}, "neighbours": {"Ba": "4 P at 3.16 to 3.52 Å and 2 Pd at 3.24 and 3.56 Å", "Pd": "8 Ba (4 at 3.24 and 4 at 3.56 Å)", "P": "8 Ba at 3.16 to 3.52 Å"}, "shortest_distances_of_other_pairs_Å": {"Ba–Ba": 3.69}, "lowest_mixture_of_other_formulas": [{"formula": "Ba3P2", "space_group": "I-42d", "share_of_atoms": 0.714, "formation_energy_eV_per_atom": -1.259, "structure_is_from": "the Materials Project"}, {"formula": "BaPd", "space_group": "P6_3/mmc", "share_of_atoms": 0.286, "formation_energy_eV_per_atom": -0.565, "structure_is_from": "the Materials Project"}], "energy_above_that_mixture_meV_per_atom": 0}, "structure": {"cell": {"a": 9.713, "c": 9.706}, "sites": [["Ba", "16e", 0.0712, 0.1804, 0.3112], ["Pd", "4a", 0, 0, 0], ["P", "8d", 0.3744, 0.25, 0.125]], "relaxed_in": "r²SCAN+rVV10", "before_relaxation": {"source": "a calculated one from the Alexandria database", "space_group": "I-42d", "cell": {"a": 9.88, "c": 9.85}, "sites": [["Ba", "16e", 0.0678, 0.1828, 0.3153], ["Pd", "4a", 0, 0, 0], ["P", "8d", 0.375, 0.25, 0.125]]}}, "notes_on_the_results": {"notes": ["Through its 4 P, Ba shares a face with 1 Ba, edges with 5 Ba, and corners with 15 Ba (Ba–P–Ba 66 to 161°). That count leaves out Pd.", "The relaxed crystal is itself among the listed phases, one from Alexandria.", "No moments survive from a start with parallel spins.", "The band gap is direct, at a point near k = (0.01, 0, 0.5). Here k is in the reciprocal axes of the conventional cell.", "At its size, the gap in r²SCAN+rVV10 is typically 20 to 40% too narrow, by our tests, and can be under half the real one."]}, "run_times": {"relaxation_and_ground_state": ["The learned potential PET-MAD, first guess at the structure, which DFT may not use (14 atoms): 13 s on 4 vCPUs (Intel Xeon).", "r²SCAN+rVV10 single point, 2 runs (14 atoms): 21 s (3×3×3 k-mesh, spin-polarised) and 32 s (5×5×5 k-mesh) on 4 vCPUs (AMD EPYC).", "r²SCAN+rVV10 relaxation (14 atoms, 3×3×3 k-mesh, 5 steps): 20 s on 4 vCPUs (AMD EPYC).", "r²SCAN+rVV10 single point with band energies, 3 runs (14 atoms, 3×3×3 k-mesh): from 12 s (bands at 22 k-points) to 14 s (bands at 50 k-points) on 16 vCPUs (AMD EPYC), summing to 40 s.", "r²SCAN+rVV10 single point with band energies (14 atoms, 3×3×3 k-mesh, bands at 7 k-points): 16 s on 4 vCPUs (AMD EPYC).", "Together these used 17 vCPU-minutes."]}}